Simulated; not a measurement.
{"step": "Ta(CH3O)5(NH2)* → Ta(CH3O)5(NH)* + H*", "face": "ε-TaN(10-11)", "about": "Part of a network of reactions for the thermal atomic layer deposition of TaN on itself. The slab was cut from the crystal at rev-vdW-DF2's lattice (a = 5.210, c = 2.913 Å), and is 9.2 Å thick, with its lowest 58% of atoms held and N outermost. In rev-vdW-DF2 it had the lowest surface energy of 12 endings with the film's own formula, of 4 low-index faces that aren't polar, each in its smallest cell. In rev-vdW-DF2's tests of this slab with Cl, CO and an adatom, a finer k-mesh than the energies' moved an energy of adsorption by up to 0.02 eV (0.7%), a wider cell (where the site was the same) by 0.006 eV (0.3%), and more held layers by 0.03 eV (1.1%), where the percentages are of those energies' mean size. Vibrations are taken on a rigid slab, so by the reduced mass the stretch of a bond to one of its N, other than H's, can be a quarter or more too low. The film is taken to be this form of the crystal, though it may grow in another, or be amorphous.", "method": "Plane-wave PAW DFT in our DFT code. rev-vdW-DF2 made the structures and vibrations, from starts that learned potentials proposed, and r²SCAN+rVV10, optB88-vdW and RPBE are single points on those structures. optB88-vdW is close kin to rev-vdW-DF2, so their agreement shows little, and RPBE has no dispersion, so it binds large fragments too weakly. A star marks what is adsorbed. Each fragment is alone in its cell on a clean face, where a film that grows is crowded and rough. Energies are electronic, with no zero-point energy unless they say so. The slab is Ta84N84, with its lowest 98 atoms held, in a cell of 1.96 nm² by 27.5 Å, with a dipole correction. Its k-mesh is 2×2 shifted for structures and 2×2 shifted for energies, which are extrapolated from a Gaussian smearing of 0.2 eV. Each energy had a search for lower electronic states. rev-vdW-DF2's also tested for a magnet, and the other methods have spin only where it found one. Wavenumbers are with the slab held still, so by the reduced mass the stretch of a bond to one of its atoms is too low, by up to about half where that atom is much the lighter. Reactants and products are each at their lowest found, and apart, from runs that aren't among those timed here. Atoms count as bonded within 1.22 times the sum of their covalent radii plus 0.1 Å, and hollows of different stacking aren't told apart.", "search": "The learned potential PET-MAD began 18 scans and 40 guesses with the bonds half made, and refined the lowest, which it also tried at 24 other places. Another learned potential climbed from 32 copies of the lowest tops. A second search began from a low pose of Ta(CH3O)5(NH2)* that DFT had relaxed. DFT tried 4 of the lowest paths, and a lower one may exist. Moves between sites and conformers are taken to be faster than the step. One calculator jumped between all these structures, which is the likely cause of any warning on its trajectory's energy.", "known_errors": ["Against 15 barriers of small molecules on Ru, Rh, Ir and NiAl, derived from measurements (three are those of functionals that match molecular beams, one of them RPBE), the mean absolute error was 0.41 eV (46% of the mean size) in rev-vdW-DF2, 0.50 (55%) in r²SCAN+rVV10, 0.35 (39%) in optB88-vdW and 0.16 (18%) in RPBE. On average rev-vdW-DF2 put the 7 from the gas 0.56 eV (77%) too low, the 5 splittings on the surface 0.29 eV (31%) too low and the 3 recombinations 0.28 eV (22%) too high. In rev-vdW-DF2, 29 differences between them of over 0.2 eV (0.87 on average) were 58% off, and 86% had the right sign. So rev-vdW-DF2 missed our pass mark (0.2 eV and 25%, with differences under 50% off and 85% right in sign). RPBE met it. Trends between faces are barely tested. No measured case had a halogen, a precursor or a large ligand, or was on Mo or a silicide.", "In all 26 whole reactions that were checked against tabulated enthalpies (of metal halides, carbonyls and RuO₄), all four methods put the way from the gaseous precursor to the film too far uphill, by a mean 1.6 to 1.9 eV a molecule (47% to 57% of the mean size). Their spread doesn't show this error, and how it's shared among the steps is unknown.", "A random 162 steps were searched again on PET-MAD alone, about three times as hard and from another seed. In rev-vdW-DF2 its top was over 0.1 eV lower (about 14% of a typical barrier) in 24, and that much higher in 11. Only 10 of the lower ones were converged saddles that lead to the products, and those were at most 0.5 eV lower.", "As a test of the program alone, VASP made r²SCAN+rVV10 single points on the same structures for 1099 steps of smaller fragments without spin. Its barriers differed from our DFT code's by a mean 0.004 eV (0.6% of their mean size), and by at most 0.03."], "outcome": "The top is a saddle that was converged on DFT's forces, with a negative curvature along its mode. DFT relaxations from its two sides gave the structures before and after it. Those could stop at 0.05 eV/Å, so either may be a shelf and no true minimum.", "top_above_the_reactants_eV": {"r²SCAN+rVV10": 1.29, "optB88-vdW": 1.27, "RPBE": 1.23}, "reaction_energy_eV": {"rev-vdW-DF2": -1.74, "r²SCAN+rVV10": -1.77, "optB88-vdW": -1.76, "RPBE": -1.78, "range": "0.04 eV, 2% of their mean size (0.03 eV without RPBE)", "signs": "agree"}, "rates": {"about": "By transition-state theory, at kT/h over the highest in free energy of the top and the two sides, with no tunnelling, diffusion or count of equivalent paths. Where two fragments meet, a constant is per site, and is to be multiplied by both coverages. The adsorbate's atoms vibrate harmonically on a rigid slab, with imaginary modes and those under 50 cm⁻¹ raised to that, which understates the entropy of what is loosely bound.", "°C": [200, 300, 400], "forward": {"rev-vdW-DF2_zero_point_change_to_the_top_eV": -0.17, "rev-vdW-DF2_prefactor_over_the_top_at_300_°C_per_s": "6.1e+12", "log10_rate_constant_per_s": {"rev-vdW-DF2": [1.6, 3.6, 5.0], "r²SCAN+rVV10": [0.8, 2.9, 4.4], "optB88-vdW": [1.1, 3.2, 4.6], "RPBE": [1.4, 3.4, 4.9], "range": [0.8, 0.7, 0.6], "range_without_RPBE": [0.8, 0.7, 0.6]}}, "backward": {"rev-vdW-DF2_zero_point_change_to_the_top_eV": -0.02, "rev-vdW-DF2_prefactor_over_the_top_at_300_°C_per_s": "9.5e+11", "log10_rate_constant_per_s": {"rev-vdW-DF2": [-19.3, -13.9, -10.0], "r²SCAN+rVV10": [-20.4, -14.7, -10.7], "optB88-vdW": [-20.0, -14.4, -10.5], "RPBE": [-19.9, -14.3, -10.4], "range": [1.1, 0.8, 0.7], "range_without_RPBE": [1.1, 0.8, 0.7]}}}, "in_rev-vdW-DF2": {"apart": {"Ta(CH3O)5(NH2)*": "Ta to 3 Ta; O to 1 Ta (×2); O to 2 Ta; N to 1 Ta", "Ta(CH3O)5(NH)*": "Ta to 4 Ta; O to 1 Ta (×3); N to 2 Ta", "H*": "H to 2 Ta"}, "along_the_path": {"before": {"eV_against_the_top_on_the_structures_mesh": -1.21, "parting_N27–H28_Å": 1.02, "bonded": "Ta to 3 Ta; O to 1 Ta (×2); O to 2 Ta; N to 1 Ta"}, "top": {"eV_against_the_top_on_the_structures_mesh": 0.0, "parting_N27–H28_Å": 1.35, "bonded": "Ta to 3 Ta; O to 1 Ta (×2); H to 1 Ta; O to 2 Ta; N to 1 Ta; H to 1 N and 1 Ta"}, "after": {"eV_against_the_top_on_the_structures_mesh": -0.88, "parting_N27–H28_Å": 2.63, "bonded": "Ta to 3 Ta; O to 1 Ta (×2); O to 2 Ta; N to 1 Ta; H to 1 N"}}, "at_the_top": {"bonds_to_the_slab_Å": {"Ta1–Ta(s)": [3.25, 3.61, 3.63], "O11–Ta(s)": [2.17], "H19–Ta(s)": [2.2], "O21–Ta(s)": [2.25, 2.39], "O26–Ta(s)": [2.11], "N27–Ta(s)": [2.16], "H28–N(s)": [1.28], "H28–Ta(s)": [2.14]}, "own_bonds_Å": {"Ta1–O6": 1.94, "C2–O6": 1.41, "Ta1–O11": 2.02, "C7–O11": 1.43, "Ta1–O16": 1.93, "C12–O16": 1.4, "Ta1–O21": 2.21, "C17–O21": 1.46, "Ta1–O26": 2.25, "C22–O26": 1.44, "Ta1–N27": 2.07, "N27–H28": 1.35}, "bader_charge_e": -1.01, "bader_charges_e": {"Ta1": 2.58, "C2": 0.52, "O6": -1.1, "C7": 0.46, "O11": -1.15, "C12": 0.54, "O16": -1.1, "C17": 0.46, "O21": -1.17, "C22": 0.46, "O26": -1.18, "N27": -1.37}, "work_function_eV": {"clean": 4.27, "with_it": 3.56}, "d_band_centre_of_the_bonded_atoms_when_clean_eV": 0.92, "largest_move_of_a_slab_atom_Å": 0.18, "wavenumbers_cm-1": "1409i 42 58 71 90 91 102 113 134 136 153 170 184 191 202 216 239 247 252 265 276 281 289 306 315 323 349 375 399 420 431 458 482 498 504 522 540 589 807 880 992 996 1061 1091 1101 1108 1119 1127 1130 1136 1139 1141 1146 1147 1229 1363 1393 1398 1405 1406 1409 1418 1430 1436 1437 1440 1441 1455 1457 1459 1489 2880 2884 2897 2908 2915 2940 2967 2968 2976 2986 2994 2996 3025 3028 3062 3379", "structure_Å": "Ta1 0.00 0.00 2.04; C2 -2.07 -1.14 4.12; H3 -1.76 -1.99 4.75; H4 -2.68 -1.52 3.29; H5 -2.69 -0.47 4.74; O6 -0.93 -0.44 3.68; C7 -0.81 -2.92 1.99; H8 -1.74 -3.51 1.88; H9 0.01 -3.46 1.49; H10 -0.57 -2.81 3.06; O11 -0.99 -1.64 1.40; C12 1.69 0.55 4.56; H13 2.09 1.45 5.04; H14 0.90 0.11 5.20; H15 2.51 -0.19 4.46; O16 1.16 0.87 3.30; C17 1.01 2.87 1.67; H18 0.37 2.99 2.55; H19 1.02 3.85 1.17; H20 2.03 2.60 1.95; O21 0.45 1.81 0.84; C22 -3.08 1.12 2.13; H23 -3.58 0.17 1.88; H24 -3.72 1.96 1.82; H25 -2.90 1.20 3.21; O26 -1.81 1.20 1.46; N27 1.66 -1.15 1.60; H28 2.39 -0.14 1.10; H29 2.22 -1.58 2.35; Ta(s) -1.26 -1.20 -0.71; Ta(s) -1.56 2.19 -0.40; Ta(s) 2.07 -1.55 -0.48; Ta(s) 0.74 4.46 -0.92; Ta(s) 1.23 1.24 -1.19; N(s) 2.75 0.43 0.01"}}, "notes": ["Whatever has over nine atoms other than H is in a wider cell than the rest. Each energy is taken against its own cell's clean slab."], "run_times": ["a search for a fragment's poses with the learned potential PET-MAD (197 atoms): 3,407 s on 16 vCPUs (Intel Xeon).", "a search for a step's saddles with the learned potential PET-MAD, 2 runs (197 atoms): 2,385 to 4,417 s each on 16 vCPUs (Intel Xeon).", "rev-vdW-DF2 search for a saddle and its ends in our DFT code, with the learned potential PET-MAD choosing the steps, 3 runs (197 atoms): 6,495 to 13,183 s each on 16 vCPUs (AMD EPYC, Intel Xeon).", "rev-vdW-DF2 relaxation of a slab in our DFT code (168 atoms): 202 s on 16 vCPUs (Intel Xeon).", "a run of our DFT code that needed more memory, 2 runs (168 to 197 atoms): 312 to 1,534 s each on 16 vCPUs (AMD EPYC, Intel Xeon).", "rev-vdW-DF2 single point on a slab in our DFT code, with a search for lower electronic states, 2 runs (168 to 197 atoms): 560 to 890 s each on 32 vCPUs (AMD EPYC).", "r²SCAN+rVV10 single point on a slab in our DFT code, with a search for lower electronic states, 2 runs (168 to 197 atoms): 1,000 to 1,079 s each on 16 vCPUs (Intel Xeon).", "optB88-vdW single point on a slab in our DFT code, with a search for lower electronic states, 2 runs (168 to 197 atoms): 288 to 496 s each on 16 vCPUs (Intel Xeon).", "RPBE single point on a slab in our DFT code, with a search for lower electronic states, 2 runs (168 to 197 atoms): 368 to 431 s each on 16 vCPUs (Intel Xeon).", "rev-vdW-DF2 single point on a slab in our DFT code, with a search for lower electronic states (168 atoms): 192 s on 16 vCPUs (AMD EPYC).", "searches for saddles and their ends with a learned potential, and not DFT (197 atoms): 27 s on one shared H100.", "rev-vdW-DF2 force constants of an adsorbate by finite differences in our DFT code, 5 runs (197 atoms): 3,362 to 6,327 s each on 16 vCPUs (AMD EPYC, Intel Xeon)."]}